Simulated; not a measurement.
{"formula": "TiSn3O8", "space_group": "Immm", "property": "point defect", "of": {"defect": "Ti vacancy"}, "method": {"name": "HSE06 supercell at one k-point, with the atoms relaxed from where r²SCAN left them after a search in PBEsol, and corrected for its size, with r²SCAN's changes of energy in a larger supercell of 252 atoms", "program": "VASP 6.6.1, with our DFT code for the band gap and the permittivities, and pydefect 0.10.1 for the correction", "known_error": "This sort of defect wasn't checked systematically, but donors' levels deeper than 0.1 eV were 0.3 eV from measured ones on average, and anion vacancies' 0.5 eV; it binds localised holes less deeply than our study in r²SCAN, by up to 2 eV in the widest gaps; those tests had no larger supercell and no relaxation in the hybrid."}, "notes": ["Charges from +2 to −4 were calculated, in a supercell of 96 atoms whose images lie 11.3 Å apart. There, at one mean-value k-point, away from Γ, VASP relaxed 48 defect structures with PBEsol, and then, with r²SCAN, the best at each charge that the defect held. A relaxation stops, often at its first step in the second functional, once it is predicted to gain under 4 meV more in the first or 8 meV in the second, and that gain is counted. One that runs out of steps may have up to 50 meV left. The size correction (after Kumagai and Oba) uses a static permittivity of 19 to 23 by axis.", "The remaining notes are on the crystal's structure and ground state.", "The gap in r²SCAN is typically 20 to 30% too narrow, by our tests."], "caution": "Some of these results are doubtful; see the notes after them.", "values": {"stable_charges": null, "transition_levels": null}, "structure": {"cell": {"a": 6.291, "b": 6.669, "c": 6.681}, "sites": [["Ti", "2a", 0, 0, 0], ["Sn", "2b", 0, 0.5, 0.5], ["Sn", "4f", 0.2492, 0.5, 0], ["O", "4g", 0, 0.2997, 0], ["O", "4h", 0, 0.1964, 0.5], ["O", "8m", 0.2392, 0, 0.1906]], "relaxed_in": "r²SCAN", "starting_structure": "an ordered model of a disordered alloy, made by putting other elements into a structure from the Materials Project or the Crystallography Open Database and relaxing it with the learned potential PET-OMat"}, "ground_state": {"method": "r²SCAN", "program": "our DFT code", "energy_above_hull_meV_per_atom": 28, "magnetic_order": "none"}, "notes_on_the_results": {"notes": ["VASP then relaxed the perfect cell and eight of the defect's structures in HSE06, on the same lattice. The perfect cell's atoms moved by up to 0.01 Å, which gained 0.01 eV, and the defect's structures were given the same moves beforehand. The valence-band top is the perfect cell's highest level, moved by r²SCAN's step from its k-point to the true top. The gap of 3.78 eV is HSE06's by our DFT code on r²SCAN's structure, plus the 0.02 eV by which relaxing widened it at the cell's k-point. These values leave out spin–orbit coupling, which hardly changes the ground state's gap.", "With r²SCAN, VASP also relaxed the states that are stable or nearly so in a larger supercell, of 252 atoms whose images lie 14.8 Å apart, and corrected them likewise. That changed their energies by −0.02 eV at +2, +0.11 eV at +1, +0.13 eV at 0, +0.11 eV at −1, −0.13 eV at −2, −0.14 eV at −3 and −0.36 eV at −4. HSE06 wasn't run in that cell, and its energies at those charges are given the same changes. A still larger cell might move a level by up to as much again, either way.", "Its levels in HSE06 aren't settled, since not every run finished soundly.", "Counting from the valence-band top, the study from r²SCAN's energies, in HSE06's gap of 3.76 eV on r²SCAN's structure, has (+2/+1) at 0.44 eV; (+1/0) at 1.21 eV; (0/−3) at 1.74 eV; (−3/−4) at 1.98 eV. That study's energy at a charge of −3 isn't plain r²SCAN's, whose self-interaction tends to spread a carrier. The trapped hole's energy is taken from its orbital, as calculated in the same structure without that carrier.", "These further numbers aren't settled. By HSE06's own states, at +2, 0, −1, −3 and −4, (+2/0) lies 0.52 eV above the valence-band top, the metastable (−3/−4) lies 1.83 eV above the valence-band top and (0/−4) lies 1.89 eV above the valence-band top."]}, "run_times": {"this_property": ["Our DFT code, r²SCAN single point (12 atoms, 4×4×4 k-mesh): 6 s on 4 vCPUs (Intel Xeon Platinum 8375C).", "Our DFT code, HSE06 single point with band energies (12 atoms, 4×4×4 k-mesh, bands at 1 k-point): 25 s on 16 vCPUs (Intel Xeon).", "Our DFT code, r²SCAN single point with band energies (12 atoms, 5×5×5 k-mesh, bands at 4 k-points): 8 s on 4 vCPUs (Intel Xeon 6975P-C).", "Our DFT code, r²SCAN DFPT Γ-point phonons, permittivity and Born charges with their ground state (12 atoms, 108 k-points, further k-points of its own for the field's response): 29 s on 16 vCPUs (Intel Xeon).", "pydefect, finite-size charge corrections, 60 runs: 2 to 5 s each on 4 vCPUs, summing to 2.5 min.", "Its runs, timed or not, include those on the perfect crystal, and the semilocal search for the defect's structures."]}}